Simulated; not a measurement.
{"formula": "YAlO3", "space_group": "R-3c", "property": "effective masses", "method": {"name": "r²SCAN without spin–orbit coupling or phonons, as the bare bands' conductivity masses, averaged over each edge's carriers at 300 K", "program": "The DFT code and BoltzTraP2 26.3.1", "known_error": "In our tests against HSE06 with spin–orbit coupling, r²SCAN's mean masses were 8% off for the electrons of 12 semiconductors and 13% off for the holes of nine, which were mostly too light."}, "notes": ["A carrier's mass is the harmonic mean over directions.", "The distance to the next band is the least at one k-point, among the states within 0.1 eV of the edge.", "Coordinates of k are in the reciprocal axes of the conventional cell.", "The remaining notes are on the crystal's structure and ground state.", "The gap in r²SCAN is typically 20 to 30% too narrow, by our tests."], "caution": "The crystal's structure or ground state is in some doubt; see the notes after the results.", "structure": {"cell": {"a": 5.261, "c": 12.638}, "sites": [["Y", "6a", 0, 0, 0.25], ["Al", "6b", 0, 0, 0], ["O", "18e", 0.4264, 0, 0.25]], "relaxed_in": "r²SCAN", "starting_structure": "a calculated one from the Open Quantum Materials Database"}, "values": {"electron_mass_mₑ": 1.2, "electron_masses_by_direction_mₑ": {"in the ab plane": 1.3, "along c": 1.2}, "electron_density_of_states_mass_mₑ": 3.4, "effective_density_of_conduction_states_at_300_K_per_cm3": 1.6e+20, "conduction_bottom_at": "near k = (0.12, 0, 0.13)", "distance_to_the_next_conduction_band_eV": 0.0, "hole_mass_mₑ": 1.2, "hole_masses_by_direction_mₑ": {"in the ab plane": 3.0, "along c": 0.57}, "hole_density_of_states_mass_mₑ": 1.7, "effective_density_of_valence_states_at_300_K_per_cm3": 5.5e+19, "valence_top_at": "Γ", "distance_to_the_next_valence_band_eV": 0.33}, "ground_state": {"method": "r²SCAN", "program": "dft", "energy_above_hull_meV_per_atom": 26, "magnetic_order": "none"}, "notes_on_the_results": {"notes": ["The remaining notes are on the crystal's structure and ground state.", "The crystal lies 26 meV per atom above another structure of this formula, one from the Materials Project in space group Pnma."]}, "run_times": {"this_property": ["r²SCAN single point with band energies, 3 runs (10 atoms, 108 k-points): from 5 s (bands at 1 k-point) to 8 s (bands at 96 k-points) on 4 vCPUs (AMD EPYC), summing to 19 s.", "r²SCAN single point with band energies, 4 runs (10 atoms, 108 k-points): from 6 s (bands at 276 k-points) to 8 s (bands at 320 k-points) on 16 vCPUs (AMD EPYC), summing to 26 s.", "BoltzTraP2, band interpolation and Boltzmann transport (10 atoms, 6 bands, 665 irreducible k-points): 36 s on 4 vCPUs (AMD EPYC).", "Together these used 11 vCPU-minutes."]}}